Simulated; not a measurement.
{"property": "binding of a point defect to a dislocation", "host": "ZnTe", "host_structure": "zinc-blende", "dislocation": "30° Shockley partial", "burgers_vector": "1/6⟨112⟩, 2.50 Å long", "line": "⟨110⟩", "glide_plane": "{111}", "core": "Te core", "form": "a bonding that the learned potential proposed", "defect": "As in place of Te", "series": ["Substitutes for Te, and its vacancy, at the 30° Shockley partial (Te core) in ZnTe, by defect", "As in place of Te at the dislocations of ZnTe, by dislocation"], "definition": "The defect's energy in the perfect crystal less that at its best place found at the core, each over the same cell without it, so that a positive value means attraction. The defect is defined by the atoms added and removed, and may take any shape. The main value has the Fermi level at the middle of each method's own gap, and on each side the charge that HSE06 makes stable there, among those found. The cores' own bands keep their filling.", "cell": "A periodic cell of 576 atoms, 17.3 Å long along the line, has two straight dislocations of opposite sign, joined by a ribbon of intrinsic stacking fault. Each lies 21 Å from the nearest other, and the cell was strained to cancel its mean stress, except along the line. The two cores are chemically unlike, and can carry opposite charges, which shifts each one's electrostatic potential. One dislocation takes the defect.", "method": "Plane-wave PAW DFT in our DFT code, at 0 K, with no vibrations or spin–orbit coupling. Every run has a cutoff of 330 eV (the middle of its fade, and below the program's default for many elements), with our DFT code's larger frozen core for Te, and Gaussian smearing of 0.01 eV. r²SCAN relaxed the structures, at its own lattice. The values in HSE06 and a dielectric-dependent r²SCAN hybrid (12.7% exact exchange, which is 1/ε∞ in r²SCAN) are single points on those. Each supercell's energy follows our DFT code's search for lower electronic states, magnetic ones included. The reference is a perfect supercell of 576 atoms with the same length along the line. Forces are under 0.02 eV/Å, at the k-point (¼, ¼, ¼). Charged cells have Kumagai and Oba's correction, with r²SCAN's static permittivity (a mean of 10.5), and the two cells are aligned by the potential at the atoms farthest from the cores. A charge counts only where our own test finds its carriers bound to the defect, and not spread through the cell or along a core. A carrier that only a hybrid's own relaxation would trap is missed.", "search": "At the core the learned potential PET-MAD made 68 relaxations, from unlike sites and from random leaps. At each charge of the main search another learned potential relaxed 48 starts. DFT relaxed 34 structures: the lowest of those and some sites picked for their strain or bonding, and at other charges its own lowest and some with a bond opened, and some for their likeness to the crystal's best. The perfect crystal was searched likewise, with 3 in DFT.", "known_errors": "This kind of calculation missed its small check against measurements. In Si, r²SCAN binds neutral O 44% and neutral B 90% more strongly than measured, and neutral Au 53% more weakly, though measurements average over sites. A weaker check of sites, mostly against images of nitride alloys, passed with 9 of 10: in eight cases in GaN, AlN and diamond (four from one experiment) r²SCAN puts the solute on the observed side of the core, as its size alone would, and in GaN it picks the dislocation that gathers more Al, but not the one that gathers more Mg. Binding energies in other hosts, and the charge levels, are unchecked. In 15 repeats, a cell with 1.8 times the atoms changed r²SCAN's binding by 0.025 eV (3%) on average, and by up to 0.08 eV (20%) for a charged dopant in GaAs. In 5, a longer line changed it by 0.016 eV (1%) on average. In 29 random cases, two searches from different seeds, one twice as wide and neither with exchanges of atoms, gave main values within 0.05 eV in 25. For a vacancy and an interstitial in SiC they differed by 0.6 and 0.7 eV (19 and 66%). In 6 cases the energy at some charge differed by over 0.1 eV, so the other charges and the levels are less sure. On 67 bindings in 14 semiconductors, r²SCAN in VASP differed by 0.024 eV (2%) on average, and at most by 0.18 eV (43%), for Cu in InP. That leaves out five in which VASP ended in another spin state, and those in which it gave no value. In 58 tests of r²SCAN, PBEsol and RPBE on small cells, these settings gave forces within 0.5% of those at 600 eV with the default cores.", "doubts": ["A charged defect's binding here includes the electrostatic potential of a charged line, which depends on the distance to the other core, and in a real crystal on its screening.", "Some of these results are doubtful; see the notes after them."], "charge": {"at_the_core": 1, "in_the_perfect_crystal": -1}, "binding_energy_eV": {"r²SCAN": -0.1, "HSE06": 0.15, "dielectric-dependent r²SCAN hybrid": -0.05}, "agreement": "They disagree on the sign. They span 0.25 eV, or 250% of their mean size.", "by_charge": {"+3": {"r²SCAN at the core": "3 Zn + 1 Te at 2.42–2.70 Å, 0.0 μB, but not stable while the clean core is neutral, so the core itself may hold these carriers", "r²SCAN in the perfect crystal": "not calculated"}, "+2": {"r²SCAN at the core": "3 Zn + 1 Te at 2.42–2.71 Å, 1.0 μB, but not stable while the clean core is neutral, so the core itself may hold these carriers", "r²SCAN in the perfect crystal": "not calculated"}, "+1": {"r²SCAN at the core": "3 Zn + 1 Te at 2.43–2.74 Å, 0.0 μB", "r²SCAN in the perfect crystal": "leaves holes in a band"}, "0": {"r²SCAN at the core": "3 Zn at 2.37–2.39 Å, 1.0 μB", "r²SCAN in the perfect crystal": "leaves holes in a band"}, "−1": {"r²SCAN at the core": "4 Zn at 2.38–2.40 Å, 0.0 μB", "r²SCAN in the perfect crystal": "4 Zn at 2.40 Å, 0.0 μB", "binding_eV": {"r²SCAN": -0.21, "HSE06": -0.23}}}, "charge_levels": {"about": "Transitions between the charges that count, in eV above the perfect crystal's valence edge, so with no shallow, hydrogen-like ones. HSE06 has only the charges that r²SCAN makes stable, or nearly so, in or near its gap, at the core or in the crystal. The core's are given only within the window in which the clean core stays neutral, as judged by the clean array's bands and by opening or forming a bond to trap two carriers, with like trials of one. Here it's narrowed by a deeper trap, which separate runs found by relaxing a guest's charged form without the guest.", "r²SCAN": {"crystal's_gap": 1.8, "in_the_perfect_crystal": "none found", "window": [0.48, 1.64], "at_the_core": {"+1/−1": 0.96}, "binding_eV_with_the_Fermi_level_at_the_window's_ends": [0.74, -0.21]}, "HSE06": {"crystal's_gap": 2.24, "in_the_perfect_crystal": "none found", "window": [0.8, 2.08], "at_the_core": {"+1/−1": 1.32}, "binding_eV_with_the_Fermi_level_at_the_window's_ends": [0.8, -0.23]}}, "by_place": {"about": "r²SCAN's binding at each unlike place that it relaxed, with the charge −1 there and in the perfect crystal.", "columns": ["x from the core's middle (Å)", "y", "the clean site's volume (% over the crystal's)", "nearest atoms", "binding (eV)"], "rows": [[-9.6, -11.0, 0.0, "4 Zn at 2.39–2.40 Å", 0.0, "between the dislocations"], [-4.6, -4.0, -1.8, "4 Zn at 2.38–2.40 Å", -0.21], [5.2, -0.4, -1.2, "4 Zn at 2.37–2.40 Å", -0.22], [3.7, 3.1, 1.6, "4 Zn at 2.39–2.44 Å", -0.23], [-4.6, -4.0, -2.1, "4 Zn at 2.38–2.40 Å", -0.24], [5.2, -0.4, -1.2, "4 Zn at 2.37–2.41 Å", -0.24], [-5.7, -0.4, -0.8, "4 Zn at 2.37–2.40 Å", -0.25], [2.9, -4.0, -2.1, "4 Zn at 2.38–2.40 Å", -0.26], [-0.8, -4.0, -2.6, "4 Zn at 2.37–2.42 Å", -0.32], [-2.2, -0.5, -0.2, "4 Zn at 2.37–2.44 Å", -0.44], [1.5, -0.5, -0.3, "4 Zn at 2.37–2.44 Å", -0.51], [1.4, -0.5, 9.6, "3 Zn at 2.35–2.36 Å", -0.9]]}, "structures_in_r²SCAN": {"about": "Of the main states. Atoms are given in Å from the guest, with z along the line, and at the core y normal to {111}. The crystal's nearest neighbours are 2.65 Å apart. A Löwdin charge depends on its basis, and suits only a comparison of the two places.", "clean_core": {"period_ang": 8.65, "in_8.65_ang_of_line": {"rings_of_3_4_5_or_7_atoms": {"4": 1}, "atoms_without_their_four_usual_neighbours": {"Te bonded to 3 Zn": 2}}, "shortest_and_longest_bonds_ang": {"Zn–Te": [2.56, 2.75]}, "least_and_greatest_bond_angle_deg": [84, 134]}, "at_the_core": {"ang_from_the_core's_middle": 2.2, "side": "the extra half-plane's (compressed)", "clean_site's_Voronoi_volume_percent_over_the_crystal's": -0.2, "clean_site's_neighbours": {"Zn": 4}, "electron's_potential_energy_at_the_clean_site_over_the_far_atoms'_eV": 0.6, "nearest_atoms": "3 Zn + 1 Te at 2.43–2.74 Å", "ang_off_its_site": 0.34, "host_atoms_that_moved_over_0.3_bonds": 4, "Lowdin_charge_e": -0.9, "moment_added_to_the_cell_muB": 0.0, "charge_correction_eV": 0.07, "atoms": ["As 0.00 0.00 0.00", "Zn -2.19 1.04 -0.20", "Zn 0.05 -2.39 -0.51", "Zn 2.10 0.96 -0.96", "Te 0.07 0.02 2.74", "Te 3.73 0.15 1.03", "Te 1.36 -3.52 1.46", "Te -3.66 0.21 1.86", "Zn 2.46 1.07 3.12", "Te -1.89 3.70 0.19", "Te -2.43 -3.36 -0.41", "Te -3.50 0.23 -2.39", "Te 0.07 0.11 -4.29", "Zn 0.09 -2.55 3.54", "Te 1.97 3.61 -1.59", "Te 1.25 -3.35 -2.73", "Zn 0.67 4.53 0.48", "Zn -2.26 1.07 3.95", "Zn 3.77 -2.48 1.26", "Zn -3.67 -2.45 1.75"]}, "in_the_perfect_crystal": {"nearest_atoms": "4 Zn at 2.40 Å", "ang_off_its_site": 0.0, "host_atoms_that_moved_over_0.3_bonds": 0, "Lowdin_charge_e": -1.4, "moment_added_to_the_cell_muB": 0.0, "charge_correction_eV": 0.06, "atoms": ["As 0.00 0.00 0.00", "Zn 2.26 0.80 0.00", "Zn 0.00 -2.40 0.00", "Zn -1.13 0.80 1.96", "Zn -1.13 0.80 -1.96", "Te 1.23 -3.50 2.13", "Te 2.48 3.49 0.00", "Te -3.70 0.01 -2.15", "Te -3.70 0.01 2.15", "Te 3.72 0.01 -2.13", "Te -1.24 3.49 2.15", "Te -2.46 -3.51 0.00", "Te -1.24 3.49 -2.15", "Te 1.23 -3.51 -2.13", "Te 3.72 0.01 2.13", "Te -0.01 0.01 4.29", "Te -0.01 0.01 -4.29"]}}, "notes_on_the_results": {"doubts": ["In r²SCAN the defect is hardly bound or is repelled, so the value is only that of the best place tried, 2 Å from the core's middle, and would tend to zero farther out.", "Atoms over two bonds from the defect moved by up to 1.5 Å, so the core has shifted or been rebuilt, and the value holds for one defect in each 17 Å of line."]}, "run_times": ["r²SCAN relaxation of the host alone in the dipole's cell, with a search for lower electronic states, in our DFT code (576 atoms): 57 s on one H100.", "a search of a defect's sites and shapes, with the learned potential PET-MAD, 2 runs (576 atoms): 423 to 732 s each on 16 vCPUs (AMD EPYC).", "r²SCAN relaxation of the defect in the dipole's cell, with a search for lower electronic states, in our DFT code, 34 runs (576 atoms): 58 to 277 s each on one H100.", "relaxations with a learned potential, and not DFT, 8 runs (576 atoms): 4 to 13 s each on one shared H100.", "r²SCAN relaxation of the host after the guest has left, in the dipole's cell, with a search for lower electronic states, in our DFT code, 8 runs (576 atoms): 70 to 103 s each on one H100.", "HSE06 single point of the defect in the dipole's cell, with a search for lower electronic states, in our DFT code, 4 runs (576 atoms): 144 to 158 s each on one H100.", "HSE06 single point of the host alone in the dipole's cell, with a search for lower electronic states, in our DFT code (576 atoms): 124 s on one H100.", "r²SCAN relaxation of carriers that the clean core traps, in the dipole's cell, with a search for lower electronic states, in our DFT code, 7 runs (576 atoms): 152 to 400 s each on one H100.", "HSE06 single point of carriers that the clean core traps, in the dipole's cell, with a search for lower electronic states, in our DFT code, 2 runs (576 atoms): 153 to 161 s each on one H100.", "dielectric-dependent r²SCAN hybrid single point of the defect in the dipole's cell, with a search for lower electronic states, in our DFT code (576 atoms): 222 s on one H100.", "dielectric-dependent r²SCAN hybrid single point of the host alone in the dipole's cell, with a search for lower electronic states, in our DFT code (576 atoms): 190 s on one H100.", "r²SCAN relaxation of the host alone in the perfect supercell, with a search for lower electronic states, in our DFT code (576 atoms): 49 s on one H100.", "r²SCAN relaxation of the defect in the perfect supercell, with a search for lower electronic states, in our DFT code, 3 runs (576 atoms): 61 to 102 s each on one H100.", "HSE06 single point of the defect in the perfect supercell, with a search for lower electronic states, in our DFT code (576 atoms): 162 s on one H100.", "HSE06 single point of the host alone in the perfect supercell, with a search for lower electronic states, in our DFT code (576 atoms): 127 s on one H100.", "dielectric-dependent r²SCAN hybrid single point of the defect in the perfect supercell, with a search for lower electronic states, in our DFT code (576 atoms): 216 s on one H100.", "dielectric-dependent r²SCAN hybrid single point of the host alone in the perfect supercell, with a search for lower electronic states, in our DFT code (576 atoms): 191 s on one H100."]}